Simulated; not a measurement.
{"formula": "Ca2AgAu4Ge3", "space_group": "P-4m2", "property": "optical response and colour of a metal", "method": {"name": "r²SCAN", "program": "dft", "known_error": "In our tests on 21 metals, its reflectance near 633 nm missed the measured one by 4 percentage points in the median, but by 19 to 28 in copper, TiN and AuAl₂, and in an earlier test by 38 in VN."}, "notes": ["The spectrum is that of independent particles, without local fields or spin–orbit coupling. The free electrons' damping isn't calculated, but taken as 0.1 eV. The transitions between bands are smeared by 0.1 eV, and their lifetimes, which would smooth peaks and dips, are left out.", "A reflectance is a flat surface's at normal incidence, and the colour is that of its mirror reflection in daylight. They and ε are means over polarisations. The film is free-standing and has that mean ε, and the sunlight is AM1.5G. The sphere is far smaller than the wavelength, and a value for a range is a mean over photon energy. The dip is the lowest clear local minimum from 390 to 750 nm, and its place is only rough.", "r²SCAN puts the filled d bands of Au too high, so any transitions from them begin too low, in a true metal by some tenths of an eV.", "The lowest plasmon is taken as the first energy at which ε₁ rises through zero with an ε₂ under 2, or under 5 if that zero is sharp. The strongest peak of energy loss can lie far higher. Over 8 eV ε₁ often grazes zero, so the plasmon can be many eV wide, and another zero could have counted. Its energy hasn't been tested against measurement."], "structure": {"cell": {"a": 4.363, "c": 10.937}, "sites": [["Ca", "2g", 0, 0.5, 0.257], ["Ag", "1a", 0, 0, 0], ["Au", "1c", 0.5, 0.5, 0.5], ["Au", "1d", 0, 0, 0.5], ["Au", "2g", 0, 0.5, 0.8554], ["Ge", "1b", 0.5, 0.5, 0], ["Ge", "2g", 0, 0.5, 0.6311]], "relaxed_in": "r²SCAN", "starting_structure": "a calculated one from the Alexandria database"}, "values": {"unscreened_plasma_energy_of_free_electrons_eV": 4.89, "least_unscreened_plasma_energy_over_polarisations_eV": 4.31, "polarisation_of_plasmon_and_onset": "across c", "lowest_plasmon_eV": 12.29, "interband_onset_eV": null, "reflectance_percent": {"450 nm": 48, "550 nm": 57, "633 nm": 56, "650 nm": 56}, "permittivity_at_633_nm": {"ε1": -3.6, "ε2": 16}, "dip_in_reflectance": {"wavelength_nm": 740, "reflectance_percent": 54}, "interband_ε2": {"0.5 eV": 75, "0.75 eV": 44, "1 eV": 22, "1.25 eV": 16, "1.5 eV": 14, "2 eV": 16, "3 eV": 11, "5 eV": 6.8}, "plasmonic_quality_−ε1/ε2_at_633_nm": 0.22, "colour_CIELAB": {"L*": 79, "a*": 0, "b*": 7, "C*": 7}, "sunlight_absorbed_by_an_opaque_piece_percent": 39, "daylight_through_a_10_nm_film_percent": 34, "width_of_hyperbolic_range_eV": 0.0, "absorption_of_a_small_sphere_in_water_um2_per_um3": {"400 to 700 nm": 21, "700 to 1350 nm": 7.2}, "mean_interband_ε2_from_800_to_2500_nm": 31}, "ground_state": {"method": "r²SCAN", "program": "dft", "energy_above_hull_meV_per_atom": 68, "magnetic_order": "none"}, "notes_on_the_results": {"notes": ["The free electrons' plasma energy is 4.89 eV (5.1 across c and 4.3 along c). The plasmon is given for light polarised across c, where the crystal conducts best. That polarisation's ε₁ first rises through zero at 1.55 eV, but with an ε₂ of 14 that is too damped to count as a plasmon. The lowest zero that is sharp, or has little loss, is the plasmon at 12.29 eV.", "Up to 8 eV, the mean ε₂ of the transitions between bands has a local peak of 13 at 2.7 eV. For light polarised across c, the ε₂ of the transitions between bands is already over 1 at 0.3 eV, the lowest energy that is looked at, so no onset is given. A clear window, in which it stays under 1 just above the plasmon, is looked for only where the plasmon lies under 5 eV.", "At 633 nm, by axis, ε is 0.77 + 17i across c and −12 + 15i along c. Depending on the polarisation, it reflects 50% across c and 69% along c, a contrast of 19 points.", "The absorption of a small sphere of it in water has no strong, clear peak between 0.5 and 5 eV, but rises to 68 μm² per μm³ by 5 eV. The sphere's plasmon needs ε₁ near −3.5 and a small ε₂.", "From 1.55 eV to 2.00 eV, ε₁ is negative for one polarisation and positive for another, and that is the widest of several such stretches. But to count as hyperbolic it has to be larger in size than ε₂ in both, and no such range is 0.05 eV wide. Within that stretch it comes nearest at 1.84 eV, where ε is 1.3 + 16i across c and −13 + 17i along c."]}, "run_times": {"this_property": ["r²SCAN single point with independent-particle optics (10 atoms, 294 k-points, 147-point k-mesh for the optics, 151 bands, k·p interpolation between the k-points): 1.7 min on 4 vCPUs (AMD EPYC)."]}}